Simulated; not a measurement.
{"formula": "AuF2", "space_group": "Cmce", "property": "lattice thermal conductivity", "of": {"temperature_K": 600}, "method": {"name": "the phonons' Boltzmann equation with three-phonon, four-phonon and isotope scattering but none by spins, and wave-like tunnelling between branches, on forces from r²SCAN+rVV10", "program": "The DFT code, phono3py 4.13 and FourPhonon 1.3, with our own scripts for the force constants", "known_error": "In our tests near 300 K, some in PBEsol, crystals that were too anharmonic for this method or had imaginary modes came out at 0.3 to 4 times the measured value."}, "notes": ["The forces are those of the antiferromagnetic state that was calculated, at 0 K. Heat that the spins carry is left out, and so is their scattering of phonons. That scattering would lower the lattice's part, above all where the spins are disordered. In our test at 300 K, MnF₂, MnO and MnTe, and NiO and Fe₂O₃ with a U, came out at 0.7 to 1.4 times their measured conductivities, but Cr₂O₃ at 3.4 times.", "Wavevectors q are in the reciprocal axes of the conventional cell.", "The values leave out spin–orbit coupling.", "The remaining notes are on the crystal's structure and ground state.", "Without a U, the gap in r²SCAN+rVV10 of a compound with moments on an open d shell can be several times too narrow.", "With spin–orbit coupling a gap in r²SCAN+rVV10 is usually too narrow, so it needn't be nearer the real one than the gap without.", "r²SCAN+rVV10 can choose the wrong magnetic order, or give one to a crystal that really has none."], "caution": "Some of these results are doubtful; see the notes after them.", "values": {"conductivity_W_per_m_K": null}, "structure": {"cell": {"a": 5.908, "b": 5.921, "c": 5.088}, "sites": [["Au", "4a", 0, 0, 0], ["F", "8e", 0.25, 0.1308, 0.25]], "relaxed_in": "r²SCAN+rVV10", "starting_structure": "a calculated one from the Alexandria database"}, "ground_state": {"method": "r²SCAN+rVV10", "program": "dft", "energy_above_hull_meV_per_atom": 71, "magnetic_order": "antiferromagnetic"}, "notes_on_the_results": {"notes": ["The conductivity isn't settled, since in displacements as large as thermal motion's at 600 K the cubic forces are 34.4% of the harmonic ones, and we trust force constants of the lattice at rest only up to 30%. The fitted force constants give no imaginary phonon.", "Its phonons' widths are on average 13.3% of their frequencies, where we trust this perturbation theory only up to 8%. The solution itself came to 1.73 W/(m K), as a mean over directions. That and the figures below may be far off, and count as no values. In our tests, crystals that were too anharmonic mostly came out at 0.4 to 0.9 times their measured conductivities, but CuI at 4 times. The force constants were fitted to the forces in 156 randomly displaced supercells, with Born charges found by perturbation theory with PBEsol+U, on the crystal as relaxed in that, with a U of 2.5 eV on Au.", "By direction, the solution came to 2.73 W/(m K) along a, 0.58 along b and 1.87 along c. Across weak bonds the value is the least sure: in three layered crystals, other random supercells moved it by 11 to 24%, and the ratio of the best direction to the worst by up to 37%.", "The heat capacity is 2.72 MJ/(m³ K). In displacements as large as classical thermal motion's, the cubic forces are 34% of the harmonic ones. The strongest bonds set that figure, which says little of a loosely held atom. Over all the modes, most of which carry little heat, the phonons' widths are on average 13.3% of their frequencies. Four-phonon collisions make 23% of the scattering of those that carry the heat.", "Half of the heat is carried by phonons below 55 cm⁻¹, and nine tenths below 383, in a spectrum that reaches 503. Half is carried by free paths of over 3.0 nm, in modes that hold 6.5% of the heat capacity. Half is carried by phonons that are faster than 1.8 km/s, and half by those that live longer than 1.7 ps. These medians follow whichever modes still carry the heat, so more scattering can raise them. Those figures are of the mean over directions. In the worst one, half of the heat is carried by modes that hold 0.71% of the heat capacity, and the carriers' velocities have a median component that way of 0.90 km/s, and their lifetimes a median of 4.2 ps. In the best, those are 4.5%, 1.7 km/s and 1.5 ps.", "By frequency, in steps of 50 cm⁻¹ from zero, the shares of the heat are 45, 29, 6, 2, 2, 2, 1, 5 and 6%, with 2% above 450. By branch, counted from the lowest at each wavevector, the first 6 carry 21, 19, 18, 9, 7 and 4%, and the other 12 together 22%.", "These are the 8 modes with the largest shares of the heat on this mesh of 1,782 wavevectors, each with its number of equivalent wavevectors, its frequency, speed and lifetime, and their joint share: branch 3 at q = (0, 1/9, 0), ×2, 15 cm⁻¹, 2.3 km/s, 34 ps, 1.4%; branch 3 at q = (1/9, 1/9, 1/11), ×8, 33 cm⁻¹, 3.4 km/s, 4.3 ps, 1.1%; branch 3 at q = (1/9, 0, 0), ×2, 23 cm⁻¹, 3.6 km/s, 11 ps, 1.1%; branch 3 at q = (1/9, 1/9, 0), ×4, 25 cm⁻¹, 3.2 km/s, 8.3 ps, 1.1%; branch 3 at q = (0, 0, 1/11), ×2, 17 cm⁻¹, 2.8 km/s, 17 ps, 0.9%; branch 3 at q = (1/9, 0, 1/11), ×4, 31 cm⁻¹, 3.6 km/s, 5.3 ps, 0.9%; branch 3 at q = (0, 1/9, 1/11), ×4, 23 cm⁻¹, 2.5 km/s, 10 ps, 0.8%; branch 2 at q = (1/9, 0, 1/11), ×4, 11 cm⁻¹, 1.4 km/s, 31 ps, 0.8%. The modes nearest Γ also stand for the longer waves that the mesh misses, so their shares, and those of the lowest frequencies, depend on the mesh. The four-phonon rates are sampled at random, so the lifetime and share of a mode that is scattered mostly that way can be far off.", "It would be 29% higher without four-phonon scattering, the same with one isotope of each element, and 6% lower by relaxation times, which treat every collision as resisting the flow. Tunnelling between modes gives 17% of it, or 0.29 W/(m K), which is left out of the shares of the heat above. Our own correction for the longest sound waves, which phono3py's mesh samples poorly, gives 4% of the conductivity. In grains of 100 nm, whose walls scatter every phonon, it is 1.63 W/(m K), or 94% as much. That includes 0.29 W/(m K) of tunnelling, which was calculated again with the walls' scattering added to the modes' widths. Of the heat in those grains, tunnelling aside, half is carried below 59 cm⁻¹ and nine tenths below 387, and the lowest three branches carry 55%. With tunnelling, the conductivity within such a grain is 2.59 W/(m K) along a, 0.51 along b and 1.79 along c. Tunnelling isn't calculated again for the mean values without four-phonon scattering and with one isotope of each element, but is held at 0.29 W/(m K).", "By the fitted force constants, the lowest optical mode at Γ is 73 cm⁻¹, moving the atoms mostly along b, with 98% of its kinetic energy on Au; and the lowest mode of the waves that double the cell, at the zone-boundary point q = (1, 0, 0), is 38 cm⁻¹, with 100% of its kinetic energy on F. Under 40 cm⁻¹ the fit can be off by tens of cm⁻¹, and can hide a weak instability. A mode can be low because its atoms are heavy, so these shares needn't show which atom is held most loosely.", "At 600 K its phonons are strongly damped. Heat then also shifts their frequencies, which is left out, and can change the value by a third or more.", "A separate calculation of its harmonic spectrum, by frozen waves, found no imaginary mode at its own wavevectors.", "The remaining notes are on the crystal's structure and ground state.", "The crystal's relaxation began in space group P2_1/c with 6 atoms in the primitive cell, and ended within 0.03 Å of the higher symmetry of space group Cmce."]}, "run_times": {"this_property": ["Drawing of randomly displaced supercells: 1 s on 4 vCPUs (Intel Xeon).", "r²SCAN+rVV10 single point, 160 runs (spin-polarised): from 5 s (18 atoms, 3×3×3 k-mesh) to 32 s (30 atoms, 18 k-points) on 16 vCPUs, summing to 28 min.", "PBEsol+U single point, 5 runs (6 atoms, spin-polarised): from 4 s (96 k-points) to 40 s (480 k-points) on 4 vCPUs (Intel Xeon), summing to 71 s.", "PBEsol+U search for the lowest filling of the orbitals, 2 runs (6 atoms, 32 k-points, spin-polarised, light settings): 5 to 6 s each on 4 vCPUs (Intel Xeon).", "PBEsol+U relaxation (6 atoms, 192 k-points, spin-polarised, 7 steps): 34 s on 4 vCPUs (Intel Xeon).", "PBEsol+U relaxation (6 atoms, 392 k-points, spin-polarised, 2 steps): 6 s on 16 vCPUs (AMD EPYC).", "PBEsol+U single point with band energies (6 atoms, 392 k-points, bands at 349 k-points, spin-polarised): 9 s on 16 vCPUs (AMD EPYC).", "PBEsol+U single point with band energies, 2 runs (6 atoms, 392 k-points, spin-polarised): 27 s (bands at 15 k-points) and 29 s (bands at 57 k-points) on 4 vCPUs (Intel Xeon).", "PBEsol+U DFPT permittivity and Born charges with their ground state (6 atoms, 240 k-points, further k-points of its own for the field's response, spin-polarised): 23 s on 16 vCPUs (AMD EPYC).", "phono3py and FourPhonon, phonon Boltzmann transport with three-phonon scattering and randomly sampled four-phonon processes, after a fit of force constants to given forces (6 atoms, 1,782 three-phonon q-points): 4.4 min on 16 vCPUs (AMD EPYC).", "Together these used 8.9 vCPU-hours."]}}